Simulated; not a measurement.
{"formula": "TiIrBi", "space_group": "F-43m", "property": "elastic stiffness", "method": {"name": "r²SCAN, from the stresses under strains of about 1% with the atoms relaxed, at 0 K", "program": "dft", "known_error": "In our tests of r²SCAN on semiconductors and insulators without moments, the bulk modulus was typically 6% from the measured one (167 crystals), and the shear modulus 4%, mostly too high (57)."}, "notes": ["The constants are the independent ones, in Voigt's notation.", "The first three moduli are a polycrystal's, as Hill's means of Reuss's and Voigt's bounds, and they give the sound speeds and the Debye temperature. The hydrostatic bulk modulus is a single crystal's, in the limit of zero pressure. The minimum conductivity is Cahill's estimate of what vibrations alone would carry in the same solid fully disordered, at high temperature, and isn't the crystal's.", "An elastically stable crystal can still have unstable vibrations.", "The values leave out spin–orbit coupling."], "caution": "The crystal's structure or ground state is in some doubt; see the notes after the results.", "values": {"bulk_modulus_GPa": 151, "shear_modulus_GPa": 51.9, "young_modulus_GPa": 140, "poisson_ratio": 0.35, "elastically_stable": true, "elastic_constants_GPa": {"C11": 224, "C12": 115, "C44": 50.1}, "density_g_per_cm3": 12.1, "hydrostatic_bulk_modulus_GPa": 151, "bulk_modulus_bounds_GPa": [151, 151], "shear_modulus_bounds_GPa": [51.8, 51.9], "universal_anisotropy_index": 0.01, "bulk_over_shear_modulus": 2.92, "young_moduli_along_x_y_z_GPa": [146, 146, 146], "linear_compressibilities_along_x_y_z_per_TPa": [2.2, 2.2, 2.2], "longitudinal_sound_speed_km_per_s": 4.27, "transverse_sound_speed_km_per_s": 2.07, "mean_sound_speed_km_per_s": 2.32, "debye_temperature_K": 253, "minimum_lattice_thermal_conductivity_W_per_m_K": 0.62}, "structure": {"cell": {"a": 6.267}, "sites": [["Ti", "4a", 0, 0, 0], ["Ir", "4c", 0.25, 0.25, 0.25], ["Bi", "4b", 0.5, 0.5, 0.5]], "relaxed_in": "r²SCAN", "starting_structure": "a calculated one from the Alexandria database"}, "ground_state": {"method": "r²SCAN", "program": "dft", "energy_above_hull_meV_per_atom": 77, "magnetic_order": "none"}, "notes_on_the_results": {"notes": ["The remaining notes are on the crystal's structure and ground state.", "Spin–orbit coupling narrows the gap in r²SCAN little, if at all. In our tests on such compounds of Pb, Bi or Po, that gap was typically 20 to 30% narrower than HSE06's, which may itself be too wide."]}, "run_times": {"this_property": ["r²SCAN relaxation in a fixed cell for the elastic constants, 2 runs (3 atoms, 1,024 k-points, 3 steps): 27 to 28 s each on 4 vCPUs (AMD EPYC)."]}}